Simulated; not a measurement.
{"formula": "SrMg2Bi2", "space_group": "P-3m1", "property": "quasiparticle band gap", "method": {"name": "G₀W₀ from r²SCAN, without phonons or spin–orbit coupling, but for the values that name the coupling", "program": "dft", "known_error": "In our tests on nine simple compounds of Tl, Pb or Bi, G₀W₀ from r²SCAN was 0.3 eV too wide on average with spin–orbit coupling."}, "notes": ["For the gap with spin–orbit coupling, each band edge is moved as the coupling moves it in r²SCAN.", "The DFT code gives the quasiparticle levels, and our own scripts extrapolate them in plane waves and k-points and interpolate them onto a denser mesh of k-points.", "The remaining notes are on the crystal's structure and ground state.", "The ground state's two gaps alone don't show whether spin–orbit coupling has inverted the bands."], "structure": {"cell": {"a": 4.798, "c": 7.936}, "sites": [["Sr", "1a", 0, 0, 0], ["Mg", "2d", "1/3", "2/3", 0.3742], ["Bi", "2d", "1/3", "2/3", 0.7467]], "relaxed_in": "r²SCAN+rVV10", "starting_structure": "a calculated one from the Materials Project"}, "values": {"band_gap_eV": 1.5, "gap_type": "direct", "valence_top_at": "Γ", "conduction_bottom_at": "Γ", "least_direct_gap_eV": 1.5, "numerical_error_eV": 0.07, "quasiparticle_weight_at_valence_top": 0.77, "quasiparticle_weight_at_conduction_bottom": 0.79, "gap_between_the_same_states_in_r²SCAN_eV": 1.17, "gap_between_the_same_states_with_bare_exchange_eV": 5.3, "band_gap_with_spin_orbit_eV": 0.93, "least_direct_gap_with_spin_orbit_eV": 0.93}, "ground_state": {"method": "r²SCAN+rVV10", "program": "dft", "energy_above_hull_meV_per_atom": 0, "band_gap_eV": 1.13, "band_gap_with_spin_orbit_eV": 0.56, "magnetic_order": "none"}, "notes_on_the_results": {"notes": ["G₀W₀ starts from r²SCAN without rVV10, whose gap on this structure is 1.17 eV.", "On 108 k-points, with the screening and the empty bands cut off at 100 eV, G₀W₀'s gap is an unconverged 1.45 eV. Extrapolating the mesh, from 64 and 108 points, changes that by +0.05 eV. Extrapolating the basis, by runs with harder PAW files and cutoffs of up to 260 eV on a coarser mesh, and by a remainder that is fitted to higher cutoffs in small cells, changes it by +0.01 eV. The numerical error is about ±0.07 eV, mostly from the basis.", "With the coupling, r²SCAN's least direct gap is 0.59 eV. Its bands are taken not to be inverted, since the states on the gap's two sides don't exchange their weights on the elements."]}, "run_times": {"this_property": ["G₀W₀@r²SCAN quasiparticle energies with their ground state, 5 runs (5 atoms): from 6 s (4 k-points, 389 bands, 100 eV screening cutoff) to 29 s (4×4×4 k-mesh, 389 bands, 100 eV screening cutoff) on 4 vCPUs (AMD EPYC), summing to 80 s.", "G₀W₀@r²SCAN quasiparticle energies with their ground state (5 atoms, 108 k-points, 389 bands, 100 eV screening cutoff): 17 s on 16 vCPUs (AMD EPYC).", "r²SCAN+rVV10 single point with band energies (5 atoms, 75 k-points, bands at 25 k-points): 8 s on 4 vCPUs (AMD EPYC).", "r²SCAN single point, 2 runs (5 atoms): 4 s (75 k-points) and 8 s (288 k-points) on 4 vCPUs (AMD EPYC).", "r²SCAN single point with band energies, 2 runs (5 atoms, 75 k-points): 6 s (bands at 19 k-points) and 8 s (bands at 68 k-points) on 4 vCPUs (AMD EPYC).", "r²SCAN+SOC single point with band energies (5 atoms, 75 k-points, with a search for the band edges over many further k-points): 7 s on 16 vCPUs (AMD EPYC).", "r²SCAN+SOC single point with band energies (5 atoms, 75 k-points, bands at 9 k-points): 10 s on 4 vCPUs (AMD EPYC).", "r²SCAN single point with band energies (5 atoms, 75 k-points, bands at 9 k-points): 6 s on 4 vCPUs (AMD EPYC).", "Together these used 15 vCPU-minutes."]}}